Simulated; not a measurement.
{"formula": "Y2CuGa", "space_group": "P4/mmm", "property": "relaxed structure and formation energy", "method": {"name": "r²SCAN", "program": "dft", "known_error": "On alloys and other crystals with few anions or none in our tests, it missed measured formation enthalpies by 0.05 eV per atom and volumes by 1.5% on average. Its competing phases and elements may have used any of our builds. Put on one zero, their energies agreed within 0.13 meV per atom in nine of ten, but about one magnetic run in fifty ended in another state."}, "notes": ["A learned potential took the relaxation's first steps, and DFT finished it. No distortion of lower symmetry was looked for, except any that an order of spins or orbitals brings, so the crystal may be unstable against one.", "The hull is built from a list of measured and predicted phases of these elements, in the same method. Most of those were relaxed by a learned potential and then loosely by DFT, which in a few left the potential's cell as it was.", "In our tests the cohesive energies of 22 transition metals missed by 0.4 eV per atom on average, and a compound carries its elements' errors in proportion.", "The states at the Fermi level are averaged over about 0.1 eV.", "The formation energy is relative to hcp Y (ferromagnetic in r²SCAN, unlike the real metal; the moments lower that metal by about 40 meV per Y atom), fcc Cu and α-Ga."], "structure": {"cell": {"a": 3.491, "c": 7.175}, "sites": [["Y", "2g", 0, 0, 0.2406], ["Cu", "1c", 0.5, 0.5, 0], ["Ga", "1d", 0.5, 0.5, 0.5]], "relaxed_in": "r²SCAN", "before_relaxation": {"source": "a calculated one from the Alexandria database", "space_group": "P4/mmm", "cell": {"a": 3.496, "c": 7.259}, "sites": [["Y", "2g", 0, 0, 0.2409], ["Cu", "1c", 0.5, 0.5, 0], ["Ga", "1d", 0.5, 0.5, 0.5]]}}, "values": {"formation_energy_eV_per_atom": -0.443, "energy_above_hull_meV_per_atom": 60, "cohesive_energy_eV_per_atom": 4.19, "band_gap_eV": 0.0, "states_at_fermi_level_per_eV_per_atom": 0.61, "unenhanced_sommerfeld_coefficient_mJ_per_K2_per_mol_of_atoms": 1.44, "density_g_per_cm3": 5.91, "volume_Å3_per_atom": 21.86, "magnetic_order": "none", "dimensions_of_bonding": 3, "is_polar": false, "nearest_neighbours_Å": {"Y–Cu": 3.01, "Y–Ga": 3.09}, "neighbours": {"Y": "4 Cu at 3.01 Å, 4 Ga at 3.09 Å and 5 Y (1 at 3.45 and 4 at 3.49 Å)", "Cu": "8 Y at 3.01 Å and 4 Cu at 3.49 Å", "Ga": "8 Y at 3.09 Å"}, "shortest_distances_of_other_pairs_Å": {"Ga–Ga": 3.49, "Cu–Ga": 3.59}, "lowest_mixture_of_other_formulas": [{"formula": "YCu", "space_group": "Pnma", "share_of_atoms": 0.5, "formation_energy_eV_per_atom": -0.242, "structure_is_from": "the Materials Project"}, {"formula": "YGa", "space_group": "Cmcm", "share_of_atoms": 0.5, "formation_energy_eV_per_atom": -0.764, "structure_is_from": "the Materials Project"}], "energy_above_that_mixture_meV_per_atom": 60}, "notes_on_the_results": {"notes": ["Another structure of this formula, one built by analogy with a form of Pm₂CuGa, in space group Fm-3m, lies 17 meV per atom below the crystal. That structure has a formation energy of −0.460 eV per atom and 22.0 Å³ per atom, and is listed with 4 atoms in its primitive cell. On its own mesh of k-points, that structure's gap is zero in r²SCAN.", "No lower state came from starting with parallel or opposed spins."]}, "run_times": {"relaxation_and_ground_state": ["The learned potential PET-MAD, first guess at the structure, which DFT may not use (4 atoms): 11 s on 4 vCPUs (AMD EPYC).", "r²SCAN single point, 12 runs: from 6 s (4 atoms, 384 k-points, light settings) to 25 s (8 atoms, 196 k-points, spin-polarised, light settings) on 4 vCPUs (Intel Xeon), summing to 2.7 min.", "r²SCAN relaxation (4 atoms, 432 k-points, 4 steps): 13 s on 4 vCPUs (Intel Xeon).", "r²SCAN relaxation (4 atoms, 2,352 k-points, 4 steps): 9 s on 16 vCPUs (Intel Xeon).", "r²SCAN single point with band energies (4 atoms, 486 k-points, bands at 242 k-points): 17 s on 4 vCPUs (Intel Xeon).", "Together these used 16 vCPU-minutes."]}}